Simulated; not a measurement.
{"formula": "Tm3Cu4Sn4", "space_group": "Immm", "property": "orbital make-up of the electronic states", "method": {"name": "r²SCAN, with Löwdin's projections of the states", "program": "our DFT code", "known_error": "In our tests on 61 crystals, our DFT code and VASP agreed within 0.05 eV on a centre and 1 point on a share nine times in ten, but another choice of orbitals often changes a share by 10 to 60% of itself, and typically moves a centre by 0.1 eV, or by 0.3 for an early metal's d and 0.7 for a metal's p."}, "notes": ["Our DFT code projects the states on free atoms' orbitals, made orthogonal by Löwdin's method, and our own script averages over energy, so counts and shares are approximate.", "A shell's centre is the mean energy of the middle 80% of its filled states, over all its element's atoms, and its marks are the means around their 10% and 90% points. Its count includes its share of the bonds, so a formally empty shell has one too.", "Energies are from the Fermi level, and states are counted down to −12 eV, or −17 for Tm 5d, Sn 5s and Sn 5p. A shell may have gaps between its marks, so its centre is a mean and needn't be a level. Weight in a distant band can pull a mark far out, and the centre too.", "Densities of states are of both spins, and are converged to about 5%, except beside narrow peaks and in dips. Those at the Fermi level are averaged over about 0.1 eV, so beside a steep edge they take in its tail.", "The rest of the states lies in shells that aren't named, such as most elements' outer s, or in no orbital, as between the atoms. Most metals' empty p shells aren't projected on, so their neighbours' counts and shares take in part of that weight.", "The d shell of Tm is wide enough to take in part of the neighbours' states, so its weight in the filled states and at the Fermi level can be too high.", "These states are calculated without spin–orbit coupling, which would split Sn 5p.", "The remaining notes are on the crystal's structure and ground state.", "Tm is calculated as trivalent, with its 4f electrons held in the core, so their moment and levels are left out. Its PAW file is pslibrary's, regenerated with an added f projector that was set by agreement with VASP.", "r²SCAN puts grey tin, the reference for Sn, about 0.1 eV per atom too far below white tin, the metal (against the real difference in Mehl et al., arXiv:2010.07168). So a metal's formation energy can be about 0.1 eV too high for each Sn atom, as our fit to measured intermetallics also finds, with a wide scatter. That changes its energy above the hull only where elemental Sn is a competing phase.", "The ground state's values with spin–orbit coupling are our DFT code's without it, plus the changes that VASP finds in r²SCAN, since our DFT code can't add it with our PAW files that hold 4f electrons in the core."], "structure": {"cell": {"a": 4.398, "b": 6.887, "c": 14.49}, "sites": [["Tm", "2a", 0, 0, 0], ["Tm", "4j", 0.5, 0, 0.3687], ["Cu", "8l", 0, 0.3112, 0.3284], ["Sn", "4h", 0, 0.2035, 0.5], ["Sn", "4i", 0, 0, 0.216]], "relaxed_in": "r²SCAN", "starting_structure": "a calculated one from the Materials Project"}, "values": {"filled_shells": {"Tm 5d": {"electrons_per_atom": 2.2, "centre_eV": -2.54, "lower_mark_eV": -7.2, "upper_mark_eV": -0.5}, "Cu 3d": {"electrons_per_atom": 9.7, "centre_eV": -3.29, "lower_mark_eV": -4.1, "upper_mark_eV": -2.3}, "Sn 5s": {"electrons_per_atom": 1.3, "centre_eV": -8.05, "lower_mark_eV": -9.7, "upper_mark_eV": -3.6}, "Sn 5p": {"electrons_per_atom": 3.2, "centre_eV": -2.94, "lower_mark_eV": -5.7, "upper_mark_eV": -0.9}}, "states_at_the_fermi_level_per_eV_per_atom": 0.19, "mean_states_per_eV_per_atom_in_ranges_from_the_fermi_level": {"−1.5 to 0 eV": 0.5, "−0.3 to 0 eV": 0.24, "0 to 0.3 eV": 0.16, "0 to 1.5 eV": 0.27}, "shares_at_the_fermi_level_percent": {"Tm 5d": 48, "Sn 5p": 30, "Cu 3d": 12, "Sn 5s": 2, "the rest": 8}, "states_at_the_fermi_level_per_eV_per_atom_of_its_element": {"Tm 5d": 0.34, "Cu 3d": 0.062, "Sn 5s": 0.011, "Sn 5p": 0.16}}, "ground_state": {"method": "r²SCAN", "program": "our DFT code", "energy_above_hull_meV_per_atom": 27, "magnetic_order_without_4f_moments": "none"}, "notes_on_the_results": {"notes": ["Within 1.5 eV of the Fermi level the density of states, per eV and atom and averaged over about 0.1 eV, is highest (0.85) at −1.35 eV. Within 1.5 eV of the Fermi level it is lowest (0.16) at +0.15 eV."]}, "run_times": {"this_property": ["Our DFT code, r²SCAN single point with density of states (11 atoms, 9×9×9 k-mesh, 16×16×16 k-mesh for the density of states): 1.7 min on 16 vCPUs (AMD EPYC)."]}}